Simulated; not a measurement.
{"material": "amorphous SiO₂/largely crystalline HfO₂ with an oxide layer of 50% Ac and 50% Sn", "family": "dipole layers between amorphous silica and largely crystalline hafnia", "design": {"dopant": "Ac", "codopant": "Sn", "share": 50}, "added_cations_1e14_per_cm2": {"Ac": 3.63, "Sn": 3.63}, "method": "Learned potentials made this structure. NEP89 quenched the two films, and PET-MAD relaxed them, and then, with every mass set to 25 u, melted the middle of the stack at 5000 K, held it at 3200 K for 4.5 ps, cooled it to 1400 K in 9 ps and then to 100 K, and relaxed it. r²SCAN at 500 eV (PAW, Γ point, dipole correction) then relaxed it for up to 12 steps, towards 0.12 eV/Å. Atoms tagged 0 stayed where the potentials put them, and those tagged 2 moved as one body. The undoped stacks' and crystalline oxides' values were calculated beforehand in the DFT code, with the same PAW files. A threshold shift is the vacuum step of a blank, which is the same stack with a layer of HfO₂, less this stack's.", "check_against_measurements": "This method missed its check: for six elements, differences between mean shifts were 0.32 V off, where 0.25 was allowed and predicting no change gives 0.44. That supports a large change's direction, and not its size. The other quantities are unchecked. No measured shift was compared for Ac. No measured shift was compared for Sn.", "limits": "There is no silicon channel, gate metal or fixed charge, and the layer was put at the interface by hand. The potentials have no explicit long-range electrostatics. PET-MAD's energies favour large dipoles more than r²SCAN's do, so it probably exaggerates differences between layers. The slab's free faces can set its gap. The melt's height is fixed by an assumed volume for each oxide, which the added thickness mostly repeats.", "note": "This is one small glass. Its step scatters from glass to glass by 0.6 to 1.2 V, depending on the layer, so only the mean of many is a prediction. A state's shares are as the DFT code divides it among the atoms, and another division would give other shares.", "zero_of_the_shifts": "The blank only adds HfO₂ to HfO₂, which should shift nothing, yet its vacuum step lies 0.26 ± 0.05 V from that of the stack with no layer, for an unknown cause. So the zero of these shifts is unsure by about that much, and those from the blank were mostly more negative than the measured ones.", "threshold_shift_of_all_cells_V": {"mean": -0.503, "standard_error": 0.077, "cells": 111, "mean_from_the_stack_with_no_layer": -0.244}, "r2SCAN": {"vacuum_step_hafnia_less_silica_eV": 0.096, "slab_gap_eV": 3.169, "highest_filled_state_shares": {"O": 0.95, "Si": 0.0, "Hf": 0.05, "Ac": 0.0, "Sn": 0.0}, "lowest_empty_state_shares": {"O": 0.59, "Si": 0.07, "Hf": 0.03, "Ac": 0.02, "Sn": 0.29}, "threshold_shift_V": -1.688, "largest_force_left_eV_per_angstrom": 2.8, "dopants": {"Ac": {"effective_coordination_number": 6.21, "oxygen_bond_angstrom": 2.574, "share_of_its_oxygens_on_Si": 0.5, "share_of_its_oxygens_on_Hf": 0.41}, "Sn": {"effective_coordination_number": 4.45, "oxygen_bond_angstrom": 2.088, "share_of_its_oxygens_on_Si": 0.44, "share_of_its_oxygens_on_Hf": 0.5}}, "Si_O_Si_bridges": 42, "oxygens_on_one_Si": 12, "O_O_bonds": 1}, "structure_from_the_learned_potentials": {"cell_angstrom": [10.5, 10.5, 30.0], "elements": "O O O Si O Si O Si O O O Si Si O Si O Si O O Si O O O Si Si O O O Si Si O Si O Si O Si O Si O Si O O Si O Si O O O O Si O O O O O O O O O O Si O Si O Si O O O O O Si O O O O O Hf O Hf Hf Hf Hf O O O O Hf O O Hf O O Hf O O Hf O O Hf O O O Hf O O O O Hf O Hf Hf O O O Hf O Hf O Hf O Hf O O Hf O O O O O O O O O O Hf Hf O Hf O Hf O O Hf O O Ac O O O Ac O O O Sn Sn O Ac O Ac O O O Sn Sn O O", "tags": "0001011001011100000101101101110001101010100110110100101011000011010100011111211122112121222222122211211121212212221112121112222121121121221221121111111111111111111111", "positions_angstrom": [[5.747, 2.725, 7.836], [1.735, 3.892, 5.867], [0.318, 4.396, 8.013], [6.365, 2.936, 9.312], [6.294, 5.914, 7.696], [5.092, 4.095, 11.941], [1.671, 3.914, 10.247], [0.259, 4.372, 6.386], [9.318, 0.576, 5.605], [9.19, 4.996, 13.134], [5.131, 6.697, 5.6], [0.41, 8.703, 12.028], [0.728, 5.001, 9.459], [2.288, 2.874, 12.674], [8.843, 1.992, 6.266], [10.344, 5.91, 5.983], [7.461, 5.685, 8.798], [9.013, 8.357, 6.245], [1.593, 8.544, 7.969], [6.563, 6.717, 11.736], [6.5, 4.325, 5.645], [5.892, 9.283, 9.576], [1.844, 8.845, 12.744], [5.953, 2.95, 6.247], [1.735, 7.956, 9.459], [5.233, 7.628, 11.88], [3.918, 0.04, 8.832], [10.01, 5.354, 10.507], [10.18, 5.686, 12.118], [4.365, 8.989, 9.123], [9.634, 3.344, 5.776], [9.035, 6.769, 6.447], [1.346, 0.962, 8.638], [2.213, 4.175, 11.759], [5.346, 3.468, 10.454], [6.416, 5.857, 6.066], [0.588, 8.559, 10.407], [2.049, 9.017, 6.487], [6.735, 1.423, 9.754], [10.226, 0.905, 8.668], [7.141, 6.475, 10.203], [4.352, 7.884, 7.939], [3.193, 3.701, 6.595], [1.614, 6.352, 9.31], [8.216, 10.497, 15.34], [0.735, 9.336, 5.629], [3.178, 8.409, 10.089], [7.269, 0.089, 16.695], [9.304, 1.963, 7.834], [6.378, 0.04, 10.511], [8.743, 6.346, 8.02], [9.842, 10.011, 7.942], [7.492, 7.572, 12.813], [4.4, 3.028, 5.682], [10.064, 10.046, 12.343], [3.531, 5.275, 7.076], [3.679, 4.909, 11.803], [4.506, 1.562, 15.628], [7.236, 1.981, 5.93], [2.794, 10.474, 6.594], [9.833, 9.723, 6.342], [7.792, 6.409, 5.492], [9.052, 0.6, 11.589], [8.619, 1.896, 12.364], [3.943, 6.858, 6.702], [9.806, 0.993, 10.2], [7.516, 4.09, 9.115], [6.267, 5.18, 12.286], [2.828, 7.73, 5.889], [3.059, 2.506, 7.717], [2.815, 0.906, 7.947], [7.785, 10.077, 11.195], [2.265, 7.706, 20.88], [9.321, 8.068, 20.87], [1.279, 5.348, 12.407], [1.833, 0.099, 16.587], [0.556, 5.462, 24.078], [5.094, 3.056, 13.166], [7.604, 6.942, 20.124], [8.286, 9.973, 18.447], [2.307, 8.126, 22.973], [7.555, 5.463, 24.078], [5.86, 2.788, 20.892], [8.045, 3.179, 18.908], [7.556, 6.715, 22.494], [5.805, 7.756, 20.801], [9.305, 8.126, 22.976], [0.448, 2.304, 18.561], [7.554, 3.991, 22.69], [5.802, 2.875, 22.98], [0.554, 9.241, 22.69], [9.304, 4.315, 24.505], [7.557, 0.21, 24.084], [7.553, 1.464, 22.502], [4.7, 8.916, 14.295], [0.555, 0.209, 24.084], [5.81, 9.563, 24.505], [2.305, 4.313, 24.508], [5.546, 1.33, 17.386], [9.138, 0.413, 20.107], [7.558, 9.244, 22.687], [6.696, 5.678, 18.845], [7.658, 1.892, 20.371], [6.693, 0.688, 19.098], [5.8, 1.507, 24.456], [6.647, 2.884, 16.575], [2.303, 6.755, 24.446], [0.628, 1.153, 20.285], [5.805, 6.758, 24.448], [4.054, 5.462, 24.076], [0.39, 1.434, 16.667], [4.052, 3.989, 22.688], [9.303, 9.561, 24.508], [9.307, 1.505, 24.456], [9.951, 4.052, 19.283], [9.521, 2.784, 20.906], [3.6, 10.115, 15.529], [2.302, 1.503, 24.459], [7.446, 4.517, 17.425], [5.802, 4.317, 24.502], [4.003, 3.128, 20.194], [1.738, 10.275, 19.517], [0.763, 7.727, 18.359], [2.303, 2.872, 22.983], [0.555, 6.714, 22.493], [4.055, 6.715, 22.493], [2.308, 9.56, 24.503], [3.524, 4.774, 15.052], [9.308, 6.756, 24.45], [9.508, 4.76, 17.418], [2.179, 2.554, 20.829], [0.555, 1.462, 22.501], [3.501, 7.513, 18.469], [2.794, 0.798, 14.019], [9.303, 2.874, 22.982], [0.425, 6.997, 20.201], [4.052, 1.464, 22.501], [5.808, 8.126, 22.974], [9.213, 1.343, 15.354], [4.057, 0.21, 24.083], [4.06, 9.242, 22.689], [9.207, 5.65, 20.23], [4.032, 6.931, 20.252], [0.555, 3.989, 22.691], [7.957, 8.078, 18.558], [3.001, 6.934, 13.952], [3.899, 5.026, 19.877], [1.02, 6.274, 15.266], [1.644, 2.883, 15.887], [7.557, 3.147, 14.106], [4.332, 10.158, 17.401], [10.186, 7.306, 12.488], [1.104, 5.2, 19.394], [2.264, 9.049, 17.97], [3.253, 2.82, 14.598], [9.918, 10.434, 17.564], [9.262, 6.804, 15.131], [8.912, 9.076, 15.25], [2.045, 5.39, 17.102], [4.295, 2.502, 18.413], [7.154, 0.153, 14.078], [2.752, 8.277, 16.0], [2.673, 0.457, 12.054], [6.199, 9.185, 13.055], [7.552, 5.217, 15.547], [5.345, 0.08, 11.774]]}, "structure_after_r2SCAN": {"cell_angstrom": [10.5, 10.5, 30.0], "elements": "O O O Si O Si O Si O O O Si Si O Si O Si O O Si O O O Si Si O O O Si Si O Si O Si O Si O Si O Si O O Si O Si O O O O Si O O O O O O O O O O Si O Si O Si O O O O O Si O O O O O Hf O Hf Hf Hf Hf O O O O Hf O O Hf O O Hf O O Hf O O Hf O O O Hf O O O O Hf O Hf Hf O O O Hf O Hf O Hf O Hf O O Hf O O O O O O O O O O Hf Hf O Hf O Hf O O Hf O O Ac O O O Ac O O O Sn Sn O Ac O Ac O O O Sn Sn O O", "tags": "0001011001011100000101101101110001101010100110110100101011000011010100011111211122112121222222122211211121212212221112121112222121121121221221121111111111111111111111", "positions_angstrom": [[5.747, 2.725, 7.836], [1.735, 3.892, 5.867], [0.318, 4.396, 8.013], [6.429, 2.881, 9.281], [6.294, 5.914, 7.696], [5.203, 3.984, 11.9], [1.712, 3.908, 10.196], [0.259, 4.372, 6.386], [9.318, 0.576, 5.605], [9.393, 4.956, 13.295], [5.131, 6.697, 5.6], [0.52, 8.652, 12.074], [0.735, 4.996, 9.465], [2.425, 2.705, 12.46], [8.843, 1.992, 6.266], [10.344, 5.91, 5.983], [7.461, 5.685, 8.798], [9.013, 8.357, 6.245], [1.593, 8.544, 7.969], [6.623, 6.646, 11.696], [6.5, 4.325, 5.645], [5.945, 9.267, 9.488], [2.018, 8.813, 12.672], [5.953, 2.95, 6.247], [1.753, 7.949, 9.454], [5.266, 7.526, 11.787], [3.918, 0.04, 8.832], [10.069, 5.324, 10.585], [10.3, 5.649, 12.198], [4.393, 8.993, 9.099], [9.634, 3.344, 5.776], [9.035, 6.769, 6.447], [1.346, 0.962, 8.638], [2.294, 4.087, 11.696], [5.391, 3.352, 10.422], [6.416, 5.857, 6.066], [0.628, 8.541, 10.431], [2.049, 9.017, 6.487], [6.834, 1.366, 9.695], [10.226, 0.905, 8.668], [7.194, 6.477, 10.178], [4.352, 7.884, 7.939], [3.193, 3.701, 6.595], [1.622, 6.346, 9.306], [8.292, 10.282, 15.239], [0.735, 9.336, 5.629], [3.214, 8.398, 10.075], [7.371, -0.278, 16.601], [9.304, 1.963, 7.834], [6.434, -0.003, 10.456], [8.743, 6.346, 8.02], [9.842, 10.011, 7.942], [7.534, 7.523, 12.727], [4.4, 3.028, 5.682], [10.142, 9.987, 12.365], [3.531, 5.275, 7.076], [3.783, 4.812, 11.741], [4.594, 1.286, 15.51], [7.236, 1.981, 5.93], [2.794, 10.474, 6.594], [9.833, 9.723, 6.342], [7.792, 6.409, 5.492], [9.125, 0.515, 11.599], [8.706, 1.843, 12.318], [3.943, 6.858, 6.702], [9.821, 0.907, 10.192], [7.516, 4.09, 9.115], [6.337, 5.112, 12.247], [2.828, 7.73, 5.889], [3.059, 2.506, 7.717], [2.815, 0.906, 7.947], [7.806, 10.023, 11.23], [2.718, 7.486, 20.644], [9.724, 7.884, 20.602], [1.399, 5.229, 12.468], [1.899, -0.438, 16.322], [0.96, 5.301, 23.846], [5.215, 2.926, 13.097], [8.018, 6.694, 19.974], [8.513, 9.683, 18.379], [2.711, 7.966, 22.741], [7.958, 5.302, 23.846], [6.229, 2.67, 20.67], [8.364, 3.009, 18.701], [7.96, 6.554, 22.262], [6.263, 7.653, 20.605], [9.709, 7.965, 22.744], [0.68, 2.078, 18.279], [7.957, 3.83, 22.458], [6.206, 2.714, 22.748], [0.958, 9.08, 22.458], [9.707, 4.154, 24.273], [7.96, 0.05, 23.852], [7.957, 1.304, 22.27], [4.839, 8.71, 14.218], [0.959, 0.049, 23.852], [6.213, 9.402, 24.273], [2.709, 4.152, 24.275], [5.764, 1.06, 17.239], [9.435, 0.226, 19.936], [7.962, 9.083, 22.455], [6.82, 5.509, 18.865], [8.002, 1.725, 20.158], [6.944, 0.519, 18.946], [6.204, 1.346, 24.224], [6.759, 2.65, 16.53], [2.707, 6.594, 24.213], [0.892, 1.093, 20.139], [6.209, 6.597, 24.216], [4.458, 5.302, 23.844], [0.497, 1.076, 16.46], [4.455, 3.829, 22.456], [9.707, 9.401, 24.276], [9.71, 1.344, 24.224], [10.286, 3.888, 18.93], [9.908, 2.634, 20.644], [3.616, 9.996, 15.248], [2.706, 1.342, 24.226], [7.535, 4.354, 17.384], [6.206, 4.156, 24.27], [4.333, 3.01, 20.042], [2.046, 10.237, 19.405], [1.274, 7.579, 18.272], [2.707, 2.712, 22.751], [0.958, 6.553, 22.26], [4.459, 6.554, 22.26], [2.711, 9.4, 24.271], [3.553, 4.563, 14.917], [9.711, 6.595, 24.218], [9.568, 4.714, 17.234], [2.512, 2.448, 20.613], [0.958, 1.302, 22.269], [4.052, 7.503, 18.355], [3.162, 0.622, 13.654], [9.707, 2.714, 22.75], [0.836, 6.756, 20.047], [4.456, 1.303, 22.268], [6.212, 7.966, 22.742], [9.252, 1.139, 15.258], [4.461, 0.049, 23.851], [4.463, 9.082, 22.457], [9.61, 5.419, 20.056], [4.542, 6.743, 20.094], [0.959, 3.829, 22.458], [8.321, 7.739, 18.287], [3.398, 6.736, 13.436], [4.2, 4.9, 19.499], [1.714, 7.249, 15.558], [1.68, 2.242, 15.356], [7.732, 3.058, 14.121], [4.395, 9.86, 17.135], [10.338, 7.251, 12.556], [1.441, 5.056, 19.023], [2.622, 8.986, 17.992], [3.423, 2.633, 14.396], [9.988, 10.118, 17.325], [9.405, 6.701, 15.432], [8.949, 8.875, 14.952], [3.007, 5.572, 17.172], [4.538, 2.166, 18.335], [7.185, 0.122, 14.028], [3.017, 7.689, 15.867], [2.737, 0.417, 11.727], [6.34, 9.164, 12.986], [7.536, 5.13, 15.604], [5.359, -0.006, 11.692]]}, "run_times": ["melt and quench of 2 cells with the learned potential PET-MAD, 64 runs (166 atoms): 2,729 to 7,114 s each on 4 vCPUs (AMD EPYC, Intel Xeon).", "r²SCAN relaxation, 127 runs (166 atoms): 375 to 3,554 s each on 16 vCPUs (AMD EPYC, Intel Xeon).", "HSE06 single point, 3 runs (166 atoms): 745 to 1,917 s each on 16 vCPUs (AMD EPYC, Intel Xeon)."]}